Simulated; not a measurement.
{"formula": "In6Se7", "space_group": "P2_1/m", "property": "dielectric response", "method": {"name": "r²SCAN perturbation theory for the field, and r²SCAN+rVV10 finite displacements for the vibrations, at 0 K", "program": "dft", "known_error": "In our tests against measurements, in r²SCAN, electronic permittivities were typically 5% off (81 crystals)."}, "notes": ["HSE06, or a U, can also open a gap in a crystal that is really a metal, and an insulator's response then doesn't apply to it."], "caution": "The crystal's structure or ground state is in some doubt; see the notes after the results.", "structure": {"cell": {"a": 9.465, "b": 4.065, "c": 17.705, "beta": 100.79}, "sites": [["In", "2e", 0.0172, 0.25, 0.1048], ["In", "2e", 0.0679, 0.25, 0.6253], ["In", "2e", 0.328, 0.25, 0.967], ["In", "2e", 0.4709, 0.25, 0.7725], ["In", "2e", 0.6471, 0.25, 0.4529], ["In", "2e", 0.8187, 0.25, 0.6873], ["Se", "2e", 0.1218, 0.25, 0.8412], ["Se", "2e", 0.1637, 0.25, 0.4938], ["Se", "2e", 0.2429, 0.25, 0.2262], ["Se", "2e", 0.5307, 0.25, 0.0933], ["Se", "2e", 0.5559, 0.25, 0.5926], ["Se", "2e", 0.7539, 0.25, 0.3192], ["Se", "2e", 0.8303, 0.25, 0.9674]], "relaxed_in": "r²SCAN+rVV10", "starting_structure": "a calculated one from the Materials Project"}, "values": {"static_permittivity": null, "electronic_permittivity": null, "ionic_permittivity": null, "refractive_index": null, "principal_refractive_indices": null, "birefringence": null, "reflectance_below_the_gap": null, "electronic_polarisability_Å3_per_formula_unit": null, "static_permittivity_tensor": null, "electronic_permittivity_tensor": null, "born_charges_e": null, "infrared_active_frequencies_cm-1": null, "permittivity_that_each_adds": null, "other_optical_frequencies_cm-1": null, "highest_polar_longitudinal_frequency_cm-1": null}, "ground_state": {"method": "r²SCAN+rVV10", "program": "dft", "energy_above_hull_meV_per_atom": 16, "magnetic_order": "none"}, "notes_on_the_results": {"notes": ["No permittivity is given. In r²SCAN+rVV10 the crystal has no gap, so it screens a steady field completely.", "The crystal has no gap in r²SCAN+rVV10, and a separate run found one of 0.31 eV in HSE06.", "The remaining notes are on the crystal's structure and ground state.", "The ground state's bands, in r²SCAN+rVV10, touch or overlap only slightly, and that functional can close a real gap."]}}